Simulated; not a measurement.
{"formula": "CsCaI3", "space_group": "Pnma", "property": "surface energy and band edges", "of": {"face": "(0 0 1)", "termination": "2 I, with I at 1.15 Å beneath it as cut"}, "method": {"name": "r²SCAN+rVV10 on a slab, with HSE06 for the band edges that are marked so", "program": "dft", "known_error": "In our tests on ten faces, ionisation energies were on average 0.4 eV off in HSE06 and 0.8 in r²SCAN, and up to 1.1 and 1.7 too low (MgO), and seven faces' affinities 0.3 and 0.4 eV off on average, and up to 0.9 and 1.2; the surface energy is untested."}, "notes": ["The band edges are the crystal's own, and leave out the face's states in the gap.", "The cut breaks 7.5 Cs–I (3.89 to 4.58 Å) and 3.8 Ca–I (3.10 Å) bonds per nm², for the two new faces together.", "The slab is bare and stoichiometric. A learned potential (PET-OMat) chose its cut and starting positions, from which r²SCAN+rVV10 relaxed it, with its middle held. A reconstruction may have been missed.", "The remaining notes are on the crystal's structure and ground state.", "The gap of a halide in r²SCAN+rVV10 is typically 25 to 35% too narrow, by our tests.", "With spin–orbit coupling a gap in r²SCAN+rVV10 is usually too narrow, so it needn't be nearer the real one than the gap without."], "caution": "The crystal's structure or ground state is in some doubt; see the notes after the results.", "structure": {"cell": {"a": 8.679, "b": 12.232, "c": 8.396}, "sites": [["Cs", "4c", 0.0621, 0.25, 0.4795], ["Ca", "4a", 0, 0, 0], ["I", "4c", 0.5009, 0.25, 0.5619], ["I", "8d", 0.2012, 0.5307, 0.6986]], "relaxed_in": "r²SCAN+rVV10", "starting_structure": "a calculated one from the Materials Cloud three-dimensional crystals database, as copied in the data set Massive Atomic Diversity", "slab": {"atoms": 60, "thickness_A": 25.2, "surface_cell": {"a": 8.68, "b": 12.23, "gamma": 90.0}}}, "values": {"surface_energy_J_per_m2": 0.28, "ionisation_energy_eV": 6.88, "electron_affinity_eV": 2.46, "ionisation_energy_hse06_eV": 7.24, "electron_affinity_hse06_eV": 2.12, "gap_at_face_eV": 4.08, "filled_surface_states_above_valence_top_eV": 0.34, "tensile_surface_stress_averaged_over_directions_N_per_m": 0.1, "outer_atoms_move_out_from_slab_middle_A": {"I": 0.05}}, "ground_state": {"method": "r²SCAN+rVV10", "program": "dft", "energy_above_hull_meV_per_atom": 15, "magnetic_order": "none"}, "notes_on_the_results": {"notes": ["The values leave out spin–orbit coupling, which takes the crystal's gap from 4.41 to 4.14 eV, and can move both band edges.", "The remaining notes are on the crystal's structure and ground state.", "The crystal lies 15 meV per atom above another structure of this formula, one from the Materials Project in space group Pnma too but with its atoms arranged differently.", "The ground state's band edges weren't searched for again with spin–orbit coupling, so its gap with that may be too wide."]}, "run_times": {"this_property": ["The learned potential PET-OMat, first guess at the structure, which DFT may not use (20 atoms): 10 s on 4 vCPUs (Intel Xeon).", "The learned potential PET-OMat, screening and relaxations of candidate slabs, 4 runs (at most 128 atoms): from 33 s (1 face) to 5.5 min (12 faces) on 16 vCPUs (Intel Xeon), summing to 8.3 min.", "r²SCAN+rVV10 single point, 9 runs (cell with vacuum): from 17 s (40 atoms, 9 k-points) to 71 s (60 atoms, 6 k-points) on 16 vCPUs, summing to 7.0 min.", "r²SCAN+rVV10 single point, 7 runs: from 37 s (20 atoms, 18 k-points) to 4.0 min (40 atoms, 2 k-points, cell with vacuum) on 4 vCPUs (Intel Xeon), summing to 13 min.", "r²SCAN+rVV10 relaxation in a fixed cell, 8 runs (4 k-points, cell with vacuum): from 10 s (20 atoms, 5 steps) to 90 s (60 atoms, 5 steps) on 16 vCPUs, summing to 6.5 min.", "r²SCAN+rVV10 single point with band energies, 4 runs (cell with vacuum): from 2.2 min (40 atoms, 9 k-points, bands at 16 k-points) to 5.9 min (60 atoms, 6 k-points, bands at 14 k-points) on 16 vCPUs (Intel Xeon), summing to 16 min.", "r²SCAN+rVV10 single point with band energies (20 atoms, 8 k-points, bands at 1 k-point): 29 s on 4 vCPUs (Intel Xeon).", "HSE06 single point with band energies (20 atoms, 8 k-points, bands at 1 k-point): 30 s on 32 vCPUs (Intel Xeon).", "HSE06 single point, 4 runs (cell with vacuum): from 61 s to 2.6 min (both of those: 20 atoms, 4 k-points) on 16 vCPUs (Intel Xeon), summing to 7.2 min.", "Together these used 13 vCPU-hours.", "These runs were for 4 cuts of its faces together."]}}